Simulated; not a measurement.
{"formula": "Ba2Sc2O5", "space_group": "C2/c", "property": "orbital make-up of the electronic states", "method": {"name": "r²SCAN, with Löwdin's projections of the states", "program": "our DFT code", "known_error": "In our tests on 61 crystals, our DFT code and VASP agreed within 0.05 eV on a centre and 1 point on a share nine times in ten, but another choice of orbitals often changes a share by 10 to 60% of itself, and typically moves a centre by 0.1 eV, or by 0.3 for an early metal's d and 0.7 for a metal's p."}, "notes": ["Our DFT code projects the states on free atoms' orbitals, made orthogonal by Löwdin's method, and our own script averages over energy, so counts and shares are approximate.", "A shell's centre is the mean energy of the middle 80% of its filled states, over all its element's atoms, and its marks are the means around their 10% and 90% points. Its count includes its share of the bonds, so a formally empty shell has one too.", "What a shell has below the lowest energy that is counted, as in the 2s bands of N, O and F, is left out, so its count can be short.", "Energies are from the valence-band top, and states are counted down to −12 eV, or −17 for Ba 5p. A shell may have gaps between its marks, so its centre is a mean and needn't be a level. Weight in a distant band can pull a mark far out, and the centre too.", "The shares of the highest filled and the lowest empty state are means over any states that are degenerate with them. Those within 0.3 eV can differ, since a flatter band nearby can outweigh that state.", "The rest of the states lies in shells that aren't named, such as most elements' outer s, or in no orbital, as between the atoms. At the lowest empty state it is so large that the named shells are a poor description. Most metals' empty p shells aren't projected on, so their neighbours' counts and shares take in part of that weight.", "The empty d shell of Ba is projected on for the shares, and not for the counts.", "The d shells of Ba and Sc are wide enough to take in part of the neighbours' states, so their weight in the filled states can be too high.", "These states are calculated without spin–orbit coupling, which would split Ba 5p.", "The remaining notes are on the crystal's structure and ground state.", "The gap in r²SCAN is typically 20 to 30% too narrow, by our tests."], "caution": "The crystal's structure or ground state is in some doubt; see the notes after the results.", "structure": {"cell": {"a": 9.441, "b": 8.231, "c": 8.165, "beta": 91.52}, "sites": [["Ba", "8f", 0.2419, 0.4498, 0.3106], ["Sc", "8f", 0.0325, 0.2365, 0.0173], ["O", "4a", 0, 0, 0], ["O", "4c", 0.25, 0.25, 0], ["O", "4e", 0, 0.2841, 0.25], ["O", "8f", 0.1217, 0.3466, 0.5947]], "relaxed_in": "r²SCAN", "starting_structure": "a calculated one from the Materials Project"}, "values": {"filled_shells": {"Ba 5p": {"electrons_per_atom": 5.9, "centre_eV": -10.66, "lower_mark_eV": -10.9, "upper_mark_eV": -10.0}, "Sc 3d": {"electrons_per_atom": 1.4, "centre_eV": -1.94, "lower_mark_eV": -3.0, "upper_mark_eV": -0.7}, "O 2p": {"electrons_per_atom": 5.1, "centre_eV": -1.49, "lower_mark_eV": -2.5, "upper_mark_eV": -0.4}}, "shares_within_0.3_eV_of_the_valence_band_top_percent": {"O 2p": 91, "Sc 3d": 4, "Ba 5d": 2, "the rest": 3}, "shares_within_0.3_eV_of_the_conduction_band_bottom_percent": {"Ba 5d": 35, "Sc 3d": 22, "O 2p": 5, "the rest": 38}, "shares_of_the_highest_filled_state_percent": {"O 2p": 93, "Sc 3d": 3, "Ba 5d": 1, "the rest": 3}, "shares_of_the_lowest_empty_state_percent": {"Ba 5d": 31, "Sc 3d": 18, "O 2p": 4, "the rest": 47}}, "ground_state": {"method": "r²SCAN", "program": "our DFT code", "energy_above_hull_meV_per_atom": 145, "magnetic_order": "none"}, "notes_on_the_results": {"notes": ["The highest energy at which Ba 5p holds most of the states is −10.25 eV, and the next band begins 7.50 eV above that.", "The remaining notes are on the crystal's structure and ground state.", "Another structure of this formula, one from the Materials Project in space group Pbam, lies 127 meV per atom below the crystal."]}, "run_times": {"this_property": ["Our DFT code, r²SCAN single point with density of states, 2 runs (18 atoms, 48 k-points, 567-point k-mesh for the density of states): 34 to 40 s each on 16 vCPUs (AMD EPYC).", "Of these, the runs added for the analysis of the shells (methods run: r²SCAN) used 9.1 vCPU-minutes.", "Of these, the runs added for the analysis of the band edges (methods run: r²SCAN) used 11 vCPU-minutes.", "A calculation may also rest on runs that weren't added for it."]}}